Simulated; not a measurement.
{"formula": "NaAg2ICl8", "space_group": "P2/m", "property": "magnetic ground state among collinear orders", "method": {"name": "r²SCAN+rVV10", "program": "dft", "known_error": "On insulators without a U in our tests, it told rightly whether a magnet has a net moment or is an antiferromagnet in 124 of 135, missed measured ordered moments by 0.4 μB on average, and gave an order to 9 of 22 that really have none. Its competing phases and elements may have used any of our builds. Put on one zero, their energies agreed within 0.13 meV per atom in nine of ten, but about one magnetic run in fifty ended in another state."}, "notes": ["The moments are spins alone, and a site's is that within a sphere whose radius is about 0.4 of its atom's shortest bond.", "A label such as Cl2 counts that element's sites, in the structure's order.", "The values with spin–orbit coupling rest on a further run, with no atom moved and the spins started along c. All the others leave it out.", "Without a U, the gap in r²SCAN+rVV10 of a compound with moments on an open d shell can be several times too narrow."], "caution": "Some of these results are doubtful; see the notes after them.", "structure": {"cell": {"a": 6.899, "b": 7.367, "c": 6.59, "beta": 105}, "sites": [["Na", "1a", 0, 0, 0], ["Ag", "2l", 0.5, 0.2523, 0.5], ["I", "1b", 0, 0.5, 0], ["Cl", "2m", 0.2735, 0, 0.54], ["Cl", "2n", 0.28, 0.5, 0.5575], ["Cl", "4o", 0.2699, 0.2622, 0.0412]], "relaxed_in": "r²SCAN+rVV10", "starting_structure": "a calculated one from the Alexandria database"}, "values": {"magnetic_order": "antiferromagnetic", "kind_of_order_is_decided_in_this_method": true, "net_moment_μB_per_formula_unit": 0.0, "site_moments_μB": {"Ag": [0.36, -0.36], "Cl2": [0.24, -0.24]}, "with_spin_orbit": {"sizes_of_spin_moments_μB": {"Ag": 0.36, "Cl": {"from": 0.0, "to": 0.24}}}, "without_it_on_the_same_k_points": {"sizes_of_spin_moments_μB": {"Ag": 0.36, "Cl": {"from": 0.0, "to": 0.24}}}, "list_of_orders": [{"order": "the ground state's order (spins opposed in half of the Ag–Ag pairs at 3.69 Å, all at 6.57 Å and all at 6.95 Å)", "energy_meV_per_magnetic_atom": -14.6}, {"order": "spins opposed in half of the Ag–Ag pairs at 3.69 Å, none at 6.57 Å and all at 6.95 Å", "energy_meV_per_magnetic_atom": -14.3}, {"order": "spins opposed in none of the Ag–Ag pairs at 3.69 Å, none at 6.57 Å and all at 6.95 Å", "energy_meV_per_magnetic_atom": -8.8}, {"order": "spins opposed in none of the Ag–Ag pairs at 3.69 Å, all at 6.57 Å and all at 6.95 Å", "energy_meV_per_magnetic_atom": -8.3}, {"order": "parallel spins", "energy_meV_per_magnetic_atom": 0}, {"order": "spins opposed in all of the Ag–Ag pairs at 3.69 Å, all at 6.57 Å and all at 6.95 Å", "energy_meV_per_magnetic_atom": 16.6}]}, "ground_state": {"method": "r²SCAN+rVV10", "program": "dft", "energy_above_hull_meV_per_atom": 37}, "notes_on_the_results": {"notes": ["By their coarse meshes of k-points, the list's energies can be several meV off.", "The crystal's relaxation moved far from the starting structure.", "Spins are parallel out to 3.65 Å, and opposed in all of the Ag–Ag pairs at 3.72 Å. The spins form (1 1 −1) layers 2.2 Å apart, two up and two down.", "This is the lowest state found from 22 collinear starts. The list's distances and energies, per Ag, are from rougher runs with fewer k-points, on the structure relaxed from parallel spins. With the two compared states relaxed and with the full k-points, this state lies 16.6 meV per Ag below parallel spins. The list leaves out further states, from −6.8 up."]}}